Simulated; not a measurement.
{"formula": "WTeSe3Br", "space_group": "P-1", "property": "Bader charges", "method": {"name": "r²SCAN+rVV10, with Bader's analysis of the density", "program": "our DFT code", "known_error": "In our tests on over 100 crystals, our DFT code's and VASP's mean charges of an element differed by 0.01 e in the median, and by about 0.3 e at most, in perchlorates, where our DFT code's match a calculation with all the electrons."}, "notes": ["Sites are numbered by element in the order of the structure's list, and are given only where an element's atoms differ by 0.05 e or more.", "A Bader charge is not an oxidation state: in a salt it's usually smaller, and in an alloy it also counts how the atoms share the space.", "Our own script averages the atoms' charges, and gives any maximum of the density on a bond between two like atoms of a non-metal or metalloid to those atoms.", "The values leave out spin–orbit coupling.", "The remaining notes are on the crystal's structure and ground state.", "The gap in r²SCAN+rVV10 is typically 20 to 30% too narrow, by our tests."], "structure": {"cell": {"a": 6.434, "b": 7.44, "c": 7.849, "alpha": 112.16, "beta": 104.05, "gamma": 100.15}, "sites": [["W", "2i", 0.2227, 0, 0.4993], ["Te", "2i", 0.1299, 0.3477, 0.6982], ["Se", "2i", 0.0322, 0.867, 0.6966], ["Se", "2i", 0.3955, 0.9023, 0.2109], ["Se", "2i", 0.4668, 0.7634, 0.5532], ["Br", "2i", 0.2552, 0.3947, 0.0787]], "relaxed_in": "r²SCAN+rVV10", "starting_structure": "a calculated one from the Open Quantum Materials Database"}, "values": {"mean_charges_e": {"W": 1.2, "Te": 0.26, "Se": -0.31, "Br": -0.51}, "charges_of_unlike_sites_e": {"Se1": -0.5, "Se2": -0.2, "Se3": -0.24}, "mean_basin_volumes_Å3": {"W": 14.0, "Te": 30.3, "Se": 27.6, "Br": 34.1}}, "ground_state": {"method": "r²SCAN+rVV10", "program": "our DFT code", "energy_above_hull_meV_per_atom": 44, "magnetic_order": "none"}, "run_times": {"this_property": ["Our DFT code, r²SCAN+rVV10 single point with Bader charges (12 atoms, 150 k-points): 19 s on 16 vCPUs (Intel Xeon)."]}}